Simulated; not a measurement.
{"formula": "C14H24AuKN2O6S2", "space_group": "P-1", "property": "orbital make-up of the electronic states", "method": {"name": "r²SCAN+rVV10, with Löwdin's projections of the states", "program": "our DFT code", "known_error": "In our tests on 61 crystals, our DFT code and VASP agreed within 0.05 eV on a centre and 1 point on a share nine times in ten, but another choice of orbitals often changes a share by 10 to 60% of itself, and typically moves a centre by 0.1 eV, or by 0.3 for an early metal's d and 0.7 for a metal's p."}, "notes": ["Our DFT code projects the states on free atoms' orbitals, made orthogonal by Löwdin's method, and our own script averages over energy, so counts and shares are approximate.", "A shell's centre is the mean energy of the middle 80% of its filled states, over all its element's atoms, and its marks are the means around their 10% and 90% points. Its count includes its share of the bonds, so a formally empty shell has one too.", "Energies are from the valence-band top, and states are counted down to −12 eV, or −17 for K 3p. A shell may have gaps between its marks, so its centre is a mean and needn't be a level. Weight in a distant band can pull a mark far out, and the centre too.", "The shares of the highest filled and the lowest empty state are means over any states that are degenerate with them. Those within 0.3 eV can differ, since a flatter band nearby can outweigh that state.", "These states are calculated without spin–orbit coupling, which would split Au 5d.", "The remaining notes are on the crystal's structure and ground state.", "In our tests on compounds of Rh, Ir, Pd, Pt or Au with oxygen or a halogen, the gap in r²SCAN+rVV10 was typically 30 to 50% narrower than HSE06's, which may itself be too wide."], "caution": "Some of these results are doubtful; see the notes after them.", "structure": {"cell": {"a": 7.046, "b": 7.996, "c": 10.222, "alpha": 74.93, "beta": 70.05, "gamma": 72.86}, "sites": [["K", "1a", 0, 0, 0], ["Au", "1h", 0.5, 0.5, 0.5], ["C", "2i", 0.0759, 0.6638, 0.298], ["C", "2i", 0.1034, 0.823, 0.3355], ["C", "2i", 0.1126, 0.4241, 0.8127], ["C", "2i", 0.2309, 0.0822, 0.2393], ["C", "2i", 0.2804, 0.3546, 0.8854], ["C", "2i", 0.3358, 0.1885, 0.103], ["C", "2i", 0.3951, 0.7896, 0.6737], ["O", "2i", 0.079, 0.2801, 0.7733], ["O", "2i", 0.2048, 0.2411, 0.0137], ["O", "2i", 0.2052, 0.927, 0.2103], ["N", "2i", 0.2822, 0.817, 0.7838], ["H", "2i", 0.0304, 0.5102, 0.1164], ["H", "2i", 0.0299, 0.5676, 0.3947], ["H", "2i", 0.0485, 0.0976, 0.614], ["H", "2i", 0.0783, 0.162, 0.2882], ["H", "2i", 0.1605, 0.5237, 0.7184], ["H", "2i", 0.197, 0.7781, 0.4103], ["H", "2i", 0.2235, 0.5976, 0.2306], ["H", "2i", 0.3258, 0.045, 0.3125], ["H", "2i", 0.3166, 0.4679, 0.9067], ["H", "2i", 0.3616, 0.3057, 0.1259], ["H", "2i", 0.4221, 0.2812, 0.8182], ["H", "2i", 0.4881, 0.1108, 0.0517], ["S", "2i", 0.438, 0.2395, 0.4842]], "relaxed_in": "r²SCAN+rVV10", "starting_structure": "a measured one from the Crystallography Open Database"}, "values": {"filled_shells": {"K 3p": {"electrons_per_atom": 6.0, "centre_eV": -11.35, "lower_mark_eV": -11.4, "upper_mark_eV": -11.0}, "Au 5d": {"electrons_per_atom": 9.6, "centre_eV": -2.47, "lower_mark_eV": -4.5, "upper_mark_eV": -1.4}, "C 2p": {"electrons_per_atom": 2.7, "centre_eV": -5.34, "lower_mark_eV": -8.6, "upper_mark_eV": -2.7}, "O 2p": {"electrons_per_atom": 4.4, "centre_eV": -3.85, "lower_mark_eV": -8.7, "upper_mark_eV": -0.8}, "N 2p": {"electrons_per_atom": 3.6, "centre_eV": -3.03, "lower_mark_eV": -4.3, "upper_mark_eV": -0.8}, "H 1s": {"electrons_per_atom": 0.7, "centre_eV": -5.27, "lower_mark_eV": -10.1, "upper_mark_eV": -1.3}, "S 3p": {"electrons_per_atom": 4.2, "centre_eV": -2.85, "lower_mark_eV": -6.9, "upper_mark_eV": -0.2}}, "shares_within_0.3_eV_of_the_valence_band_top_percent": {"S 3p": 59, "N 2p": 19, "Au 5d": 18, "O 2p": 2, "C 2p": 1, "H 1s": 1, "the rest": 1}, "shares_within_0.3_eV_of_the_conduction_band_bottom_percent": {"S 3p": 16, "N 2p": 15, "C 2p": 13, "Au 5d": 5, "H 1s": 3, "O 2p": 1, "the rest": 47}, "shares_of_the_highest_filled_state_percent": {"S 3p": 58, "Au 5d": 17, "N 2p": 17, "O 2p": 5, "C 2p": 1, "H 1s": 1, "the rest": 2}, "shares_of_the_lowest_empty_state_percent": {"S 3p": 16, "N 2p": 13, "C 2p": 11, "Au 5d": 6, "H 1s": 4, "O 2p": 1, "the rest": 49}}, "ground_state": {"method": "r²SCAN+rVV10", "program": "our DFT code", "energy_above_hull_meV_per_atom": 238, "magnetic_order": "none"}, "notes_on_the_results": {"notes": ["What a shell has below the lowest energy that is counted, as in the 2s bands of N, O and F, is left out, so its count can be short. That limit may run through a band here, so the marks and centres of H 1s may depend on it.", "The highest energy at which K 3p holds most of the states is −11.27 eV, and the next band begins 0.55 eV above that.", "The rest of the states lies in shells that aren't named, such as most elements' outer s, or in no orbital, as between the atoms. At the conduction-band bottom it is so large that the named shells are a poor description. Most metals' empty p shells aren't projected on, so their neighbours' counts and shares take in part of that weight."]}, "run_times": {"this_property": ["Our DFT code, r²SCAN+rVV10 single point with density of states (50 atoms, 48 k-points, 432-point k-mesh for the density of states): 1.9 min on 16 vCPUs (AMD EPYC)."]}}